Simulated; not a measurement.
{"formula": "Sr2ZnIn7", "space_group": "P-4m2", "property": "relaxed structure and formation energy", "method": {"name": "r²SCAN", "program": "dft", "known_error": "On alloys and other crystals with few anions or none in our tests, it missed measured formation enthalpies by 0.05 eV per atom and volumes by 1.5% on average. Its competing phases and elements may have used any of our builds. Put on one zero, their energies agreed within 0.13 meV per atom in nine of ten, but about one magnetic run in fifty ended in another state."}, "notes": ["A learned potential took the relaxation's first steps, and DFT finished it. No distortion of lower symmetry was looked for, except any that an order of spins or orbitals brings, so the crystal may be unstable against one.", "The hull is built from a list of measured and predicted phases of these elements, in the same method. Most of those were relaxed by a learned potential and then loosely by DFT, which in a few left the potential's cell as it was.", "The states at the Fermi level are averaged over about 0.1 eV.", "A label such as In1 counts that element's sites, in the structure's order.", "The formation energy is relative to fcc Sr (ferromagnetic in r²SCAN, unlike the real metal; the moments lower that metal by about 8 meV per Sr atom), hcp Zn and tetragonal In.", "Our list of phases has no other structure of this formula, so none was compared."], "structure": {"cell": {"a": 4.771, "c": 12.188}, "sites": [["Sr", "2g", 0, 0.5, 0.2399], ["Zn", "1a", 0, 0, 0], ["In", "1b", 0.5, 0.5, 0], ["In", "1c", 0.5, 0.5, 0.5], ["In", "1d", 0, 0, 0.5], ["In", "2g", 0, 0.5, 0.6421], ["In", "2g", 0, 0.5, 0.871]], "relaxed_in": "r²SCAN", "before_relaxation": {"source": "a calculated one from the Alexandria database", "space_group": "P-4m2", "cell": {"a": 4.813, "c": 12.402}, "sites": [["Sr", "2g", 0, 0.5, 0.2369], ["Zn", "1a", 0, 0, 0], ["In", "1b", 0.5, 0.5, 0], ["In", "1c", 0.5, 0.5, 0.5], ["In", "1d", 0, 0, 0.5], ["In", "2g", 0, 0.5, 0.6434], ["In", "2g", 0, 0.5, 0.8714]]}}, "values": {"formation_energy_eV_per_atom": -0.388, "energy_above_hull_meV_per_atom": 26, "cohesive_energy_eV_per_atom": 2.57, "band_gap_eV": 0.0, "states_at_fermi_level_per_eV_per_atom": 0.26, "unenhanced_sommerfeld_coefficient_mJ_per_K2_per_mol_of_atoms": 0.61, "density_g_per_cm3": 6.25, "volume_Å3_per_atom": 27.74, "magnetic_order": "none", "dimensions_of_bonding": 3, "is_polar": false, "nearest_neighbours_Å": {"In–In": 2.79, "Zn–In": 2.86, "Sr–In": 3.63}, "neighbours": {"Sr": "14 In at 3.63 to 3.97 Å and 2 Zn at 3.77 Å", "Zn": "8 In (4 at 2.86 and 4 at 3.37 Å) and 4 Sr at 3.77 Å [distorted cuboctahedron]", "In1": "4 In at 2.86 Å, 4 Zn at 3.37 Å and 4 Sr at 3.77 Å [distorted cuboctahedron]", "In2 and In3": "8 In (4 at 2.95 and 4 at 3.37 Å) and 4 Sr at 3.97 Å [distorted cuboctahedron]", "In4": "5 In (1 at 2.79 and 4 at 2.95 Å) and 4 Sr at 3.67 Å", "In5": "3 In (1 at 2.79 and 2 at 2.86 Å), 2 Zn at 2.86 Å and 4 Sr at 3.63 Å"}, "lowest_mixture_of_other_formulas": [{"formula": "SrIn4", "space_group": "I4/mmm", "share_of_atoms": 0.5, "formation_energy_eV_per_atom": -0.407, "structure_is_from": "the Materials Project"}, {"formula": "SrZnIn3", "space_group": "I4mm", "share_of_atoms": 0.5, "formation_energy_eV_per_atom": -0.421, "structure_is_from": "the Materials Project"}], "energy_above_that_mixture_meV_per_atom": 26}, "notes_on_the_results": {"notes": ["No moments survive from a start with parallel spins."]}, "run_times": {"relaxation_and_ground_state": ["The learned potential PET-MAD, first guess at the structure, which DFT may not use (10 atoms): 15 s on 4 vCPUs (AMD EPYC).", "r²SCAN single point, 4 runs (10 atoms): from 12 s (128 k-points, light settings) to 25 s (324 k-points) on 4 vCPUs (AMD EPYC), summing to 73 s.", "r²SCAN relaxation (10 atoms, 128 k-points, 5 steps): 21 s on 4 vCPUs (AMD EPYC).", "r²SCAN single point with band energies (10 atoms, 192 k-points, bands at 104 k-points): 15 s on 16 vCPUs (AMD EPYC).", "Together these used 11 vCPU-minutes."]}}